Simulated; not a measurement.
{"formula": "AgIn5", "space_group": "Cmmm", "property": "relaxed structure and formation energy", "method": {"name": "r²SCAN", "program": "dft", "known_error": "On alloys and other crystals with few anions or none in our tests, it missed measured formation enthalpies by 0.05 eV per atom and volumes by 1.5% on average. Its competing phases and elements may have used any of our builds. Put on one zero, their energies agreed within 0.13 meV per atom in nine of ten, but about one magnetic run in fifty ended in another state."}, "notes": ["A learned potential took the relaxation's first steps, and DFT finished it. No distortion of lower symmetry was looked for, except any that an order of spins or orbitals brings, so the crystal may be unstable against one.", "The hull is built from a list of measured and predicted phases of these elements, in the same method. Most of those were relaxed by a learned potential and then loosely by DFT, which in a few left the potential's cell as it was.", "In our tests the cohesive energies of 22 transition metals missed by 0.4 eV per atom on average, and a compound carries its elements' errors in proportion.", "The states at the Fermi level are averaged over about 0.1 eV.", "A label such as In1 counts that element's sites, in the structure's order.", "The formation energy is relative to fcc Ag and tetragonal In."], "caution": "Some of these results are doubtful; see the notes after them.", "values": {"formation_energy_eV_per_atom": 0.029, "energy_above_hull_meV_per_atom": 71, "cohesive_energy_eV_per_atom": 2.45, "band_gap_eV": 0.0, "states_at_fermi_level_per_eV_per_atom": 0.41, "unenhanced_sommerfeld_coefficient_mJ_per_K2_per_mol_of_atoms": 0.97, "density_g_per_cm3": 7.79, "volume_Å3_per_atom": 24.23, "magnetic_order": "none", "dimensions_of_bonding": 3, "is_polar": false, "nearest_neighbours_Å": {"In–In": 3.18, "Ag–In": 3.19}, "neighbours": {"Ag": "12 In (8 at 3.19 and 4 at 3.25 Å) [cuboctahedron]", "In1": "8 In (4 at 3.18 and 4 at 3.19 Å) and 4 Ag at 3.25 Å [cuboctahedron]", "In2": "10 In at 3.18 to 3.37 Å and 2 Ag at 3.19 Å [cuboctahedron]", "In3": "2 Ag at 3.19 Å and 10 In (2 at 3.19, 4 at 3.25 and 4 at 3.36 Å) [cuboctahedron]"}, "lowest_mixture_of_other_formulas": [{"formula": "AgIn2", "space_group": "Fm-3m", "share_of_atoms": 0.5, "formation_energy_eV_per_atom": -0.066, "structure_is_by_analogy": true}, {"formula": "In", "space_group": "Cmce", "share_of_atoms": 0.5, "formation_energy_eV_per_atom": -0.019, "lies_below_the_elements_reference": true, "structure_is_by_analogy": true}], "energy_above_that_mixture_meV_per_atom": 71}, "structure": {"cell": {"a": 4.609, "b": 13.727, "c": 4.595}, "sites": [["Ag", "2a", 0, 0, 0], ["In", "2c", 0.5, 0, 0.5], ["In", "4i", 0, 0.3398, 0], ["In", "4j", 0, 0.161, 0.5]], "relaxed_in": "r²SCAN", "before_relaxation": {"source": "a calculated one from the Alexandria database", "space_group": "Cmmm", "cell": {"a": 4.653, "b": 13.847, "c": 4.667}, "sites": [["Ag", "2a", 0, 0, 0], ["In", "2c", 0.5, 0, 0.5], ["In", "4i", 0, 0.3392, 0], ["In", "4j", 0, 0.1618, 0.5]]}}, "notes_on_the_results": {"notes": ["In a separate calculation of its elastic constants at 0 K, a strain lowered the structure's energy, so it came out mechanically unstable. These values are for it undistorted.", "Another structure of this formula, one from Alexandria in space group P4/mmm, lies 23 meV per atom below the crystal. That structure has a formation energy of 0.006 eV per atom and 24.4 Å³ per atom, and is listed with 6 atoms in its primitive cell. On its own mesh of k-points, that structure's gap is zero in r²SCAN.", "The AgIn₂ in the mixture lies 19 meV per atom below a measured form, which is in space group I4/mcm (COD 1509415).", "No moments survive from a start with parallel spins."]}, "run_times": {"relaxation_and_ground_state": ["The learned potential PET-MAD, first guess at the structure, which DFT may not use (6 atoms): 11 s on 4 vCPUs (AMD EPYC).", "r²SCAN single point, 3 runs (6 atoms): from 7 s (216 k-points, light settings) to 20 s (216 k-points, spin-polarised, light settings) on 4 vCPUs (Intel Xeon), summing to 39 s.", "r²SCAN relaxation (6 atoms, 270 k-points, 7 steps): 18 s on 4 vCPUs (Intel Xeon).", "r²SCAN relaxation (6 atoms, 648 k-points, 6 steps): 9 s on 16 vCPUs (AMD EPYC).", "r²SCAN single point with band energies (6 atoms, 288 k-points, bands at 261 k-points): 5 s on 16 vCPUs (AMD EPYC).", "Together these used 8.3 vCPU-minutes."]}}